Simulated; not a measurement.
{"material": "amorphous SiO₂/largely crystalline HfO₂ with an oxide layer of 75% Ba and 25% Ga", "family": "dipole layers between amorphous silica and largely crystalline hafnia", "design": {"dopant": "Ba", "codopant": "Ga", "share": 25}, "added_cations_1e14_per_cm2": {"Ba": 5.44, "Ga": 1.81}, "method": "Learned potentials made this structure. NEP89 quenched the two films, and PET-MAD relaxed them, and then, with every mass set to 25 u, melted the middle of the stack at 5000 K, held it at 3200 K for 4.5 ps, cooled it to 1400 K in 9 ps and then to 100 K, and relaxed it. r²SCAN at 500 eV (PAW, Γ point, dipole correction) then relaxed it for up to 12 steps, towards 0.12 eV/Å. Atoms tagged 0 stayed where the potentials put them, and those tagged 2 moved as one body. The undoped stacks' and crystalline oxides' values were calculated beforehand in the DFT code, with the same PAW files. A threshold shift is the vacuum step of a blank, which is the same stack with a layer of HfO₂, less this stack's.", "check_against_measurements": "This method missed its check: for six elements, differences between mean shifts were 0.32 V off, where 0.25 was allowed and predicting no change gives 0.44. That supports a large change's direction, and not its size. The other quantities are unchecked. No measured shift was compared for Ba. No measured shift was compared for Ga.", "limits": "There is no silicon channel, gate metal or fixed charge, and the layer was put at the interface by hand. The potentials have no explicit long-range electrostatics. PET-MAD's energies favour large dipoles more than r²SCAN's do, so it probably exaggerates differences between layers. The slab's free faces can set its gap. The melt's height is fixed by an assumed volume for each oxide, which the added thickness mostly repeats.", "note": "This is one small glass. Its step scatters from glass to glass by 0.6 to 1.2 V, depending on the layer, so only the mean of many is a prediction. A state's shares are as the DFT code divides it among the atoms, and another division would give other shares.", "zero_of_the_shifts": "The blank only adds HfO₂ to HfO₂, which should shift nothing, yet its vacuum step lies 0.26 ± 0.05 V from that of the stack with no layer, for an unknown cause. So the zero of these shifts is unsure by about that much, and those from the blank were mostly more negative than the measured ones.", "threshold_shift_of_all_cells_V": {"mean": -0.986, "standard_error": 0.088, "cells": 128, "mean_from_the_stack_with_no_layer": -0.721}, "r2SCAN": {"vacuum_step_hafnia_less_silica_eV": -1.66, "slab_gap_eV": 3.353, "highest_filled_state_shares": {"Si": 0.04, "O": 0.95, "Hf": 0.0, "Ba": 0.02, "Ga": 0.0}, "lowest_empty_state_shares": {"Si": 0.0, "O": 0.39, "Hf": 0.61, "Ba": 0.0, "Ga": 0.0}, "threshold_shift_V": 0.132, "largest_force_left_eV_per_angstrom": 0.234, "dopants": {"Ba": {"effective_coordination_number": 5.7, "oxygen_bond_angstrom": 2.759, "share_of_its_oxygens_on_Si": 0.52, "share_of_its_oxygens_on_Hf": 0.52}, "Ga": {"effective_coordination_number": 4.17, "oxygen_bond_angstrom": 1.867, "share_of_its_oxygens_on_Si": 0.11, "share_of_its_oxygens_on_Hf": 0.78}}, "Si_O_Si_bridges": 43, "oxygens_on_one_Si": 10, "O_O_bonds": 0}, "structure_from_the_learned_potentials": {"cell_angstrom": [10.5, 10.5, 29.0], "elements": "Si O O O O O O O O O Si O Si O O Si Si Si O O O O Si O O O O O Si O O Si O O O Si Si O O O O O O O O Si O Si O O Si Si Si O Si Si Si Si O O Si O O Si O O O Si O O Si O O O Hf Hf Hf O O Hf Hf O O O O Hf O O O Hf O O Hf O O O Hf O O Hf Hf Hf O Hf O O O O Hf O Hf O O O Hf Hf O O O O Hf O Hf O Hf O O O O Hf O O O O O O O Hf O O O O Hf Hf O Ba Ga Ga O O Ba O O Ba O O Ba Ba O O Ba", "tags": "10111111100010110000100100100100111111000100100010111111100011001100011121121111111122221112121212122121122122222111212221212212122211211121122211111111111111111", "positions_angstrom": [[8.836, 5.506, 10.697], [1.604, 3.578, 8.425], [8.887, 1.65, 9.452], [1.47, 2.425, 10.79], [7.595, 5.383, 11.775], [7.974, 9.604, 9.546], [5.52, 0.735, 13.9], [7.361, 2.46, 11.642], [5.37, 9.637, 10.426], [5.848, 6.997, 8.788], [1.526, 3.075, 6.892], [8.261, 9.441, 5.161], [8.712, 2.487, 10.825], [1.726, 1.472, 6.827], [5.743, 6.524, 13.397], [0.492, 7.585, 11.289], [8.939, 3.014, 5.807], [4.393, 4.19, 6.834], [9.164, 0.213, 7.284], [5.529, 4.785, 5.776], [2.8, 9.91, 9.973], [5.599, 0.946, 5.99], [9.341, 0.075, 5.666], [4.167, 6.051, 10.724], [7.541, 5.536, 7.345], [2.897, 3.779, 6.229], [3.036, 9.939, 15.06], [0.413, 10.182, 5.405], [8.28, 0.438, 8.605], [1.988, 7.25, 11.897], [4.138, 5.215, 8.067], [7.196, 8.347, 5.793], [1.857, 4.971, 10.565], [6.689, 7.722, 11.207], [0.446, 0.147, 10.031], [8.846, 8.926, 12.998], [1.348, 9.522, 9.292], [5.288, 6.374, 16.647], [1.435, 9.415, 7.645], [3.192, 10.084, 5.756], [8.231, 4.339, 5.104], [9.782, 1.73, 11.862], [5.116, 2.912, 7.53], [6.744, 0.899, 8.319], [8.413, 6.508, 9.481], [7.1, 5.345, 5.786], [7.702, 2.66, 6.831], [7.386, 6.855, 8.289], [3.618, 7.824, 8.959], [7.171, 6.848, 5.106], [2.274, 3.514, 9.913], [4.393, 6.405, 9.136], [0.719, 1.139, 11.315], [9.193, 3.984, 10.352], [4.162, 9.327, 9.335], [7.002, 6.735, 12.489], [6.956, 9.25, 10.756], [1.708, 10.411, 6.388], [7.702, 8.119, 7.323], [9.097, 1.572, 5.015], [6.209, 7.709, 16.561], [9.028, 9.734, 14.328], [4.488, 10.1, 7.985], [6.295, 1.896, 7.128], [0.737, 8.102, 9.775], [1.486, 0.453, 12.559], [5.653, 8.899, 5.811], [4.717, 10.113, 6.376], [10.487, 3.394, 6.318], [3.81, 3.214, 10.093], [2.755, 5.787, 11.631], [3.083, 5.135, 13.035], [4.713, 6.077, 23.984], [9.565, 2.735, 16.528], [5.128, 6.06, 18.729], [6.152, 9.58, 22.458], [5.243, 2.706, 18.342], [3.649, 2.396, 19.64], [1.58, 8.488, 17.947], [7.618, 0.756, 19.881], [2.435, 7.955, 19.785], [1.158, 0.974, 18.216], [4.012, 4.424, 18.196], [6.564, 7.901, 18.267], [2.271, 6.079, 23.933], [0.901, 2.579, 22.452], [9.963, 9.579, 23.984], [5.037, 0.83, 22.166], [6.656, 6.056, 20.258], [2.035, 10.098, 16.941], [8.71, 9.735, 19.313], [10.286, 7.829, 22.17], [4.46, 1.032, 15.455], [5.038, 7.828, 22.171], [3.7, 5.988, 20.167], [10.287, 4.33, 22.168], [2.271, 0.849, 19.922], [2.271, 2.58, 23.926], [7.601, 7.444, 15.886], [8.817, 4.328, 23.561], [6.154, 2.579, 22.463], [7.791, 4.15, 19.883], [9.963, 6.079, 23.984], [7.847, 7.987, 19.875], [3.628, 9.824, 19.872], [5.037, 4.328, 22.17], [2.313, 0.827, 21.971], [6.577, 4.306, 18.314], [0.902, 6.08, 22.458], [2.271, 9.583, 23.931], [3.565, 4.327, 23.558], [7.522, 2.582, 23.94], [7.565, 4.325, 21.977], [7.706, 9.813, 12.106], [2.58, 4.266, 19.768], [10.408, 2.707, 18.232], [7.565, 0.834, 21.977], [5.339, 2.576, 16.362], [7.564, 7.829, 21.976], [4.712, 9.578, 23.982], [3.565, 0.827, 23.556], [9.387, 4.524, 18.766], [6.151, 6.078, 22.46], [6.395, 2.629, 20.309], [3.566, 7.827, 23.56], [7.522, 9.582, 23.931], [6.308, 9.55, 20.335], [2.315, 4.331, 21.972], [1.196, 9.566, 20.414], [8.816, 7.828, 23.56], [9.965, 2.578, 23.981], [10.286, 0.828, 22.166], [8.866, 2.274, 19.573], [1.196, 6.143, 20.01], [4.712, 2.576, 23.985], [1.153, 2.629, 20.355], [4.057, 7.811, 18.524], [5.109, 9.6, 18.515], [7.522, 6.08, 23.933], [0.137, 6.161, 16.623], [9.257, 7.083, 19.02], [2.314, 7.829, 21.976], [0.902, 9.579, 22.456], [8.817, 0.828, 23.561], [1.388, 4.131, 18.138], [8.023, 1.439, 14.045], [0.119, 5.928, 18.431], [1.731, 0.711, 14.31], [10.098, 6.249, 11.365], [3.813, 0.455, 17.493], [8.319, 4.998, 16.159], [6.295, 0.848, 18.377], [5.476, 9.156, 16.387], [4.344, 8.698, 13.178], [0.639, 0.175, 15.674], [8.274, 7.429, 13.227], [2.585, 4.802, 15.701], [9.515, 8.76, 16.746], [2.852, 2.109, 14.855], [10.226, 8.731, 12.141], [5.096, 3.484, 12.079]]}, "structure_after_r2SCAN": {"cell_angstrom": [10.5, 10.5, 29.0], "elements": "Si O O O O O O O O O Si O Si O O Si Si Si O O O O Si O O O O O Si O O Si O O O Si Si O O O O O O O O Si O Si O O Si Si Si O Si Si Si Si O O Si O O Si O O O Si O O Si O O O Hf Hf Hf O O Hf Hf O O O O Hf O O O Hf O O Hf O O O Hf O O Hf Hf Hf O Hf O O O O Hf O Hf O O O Hf Hf O O O O Hf O Hf O Hf O O O O Hf O O O O O O O Hf O O O O Hf Hf O Ba Ga Ga O O Ba O O Ba O O Ba Ba O O Ba", "tags": "10111111100010110000100100100100111111000100100010111111100011001100011121121111111122221112121212122121122122222111212221212212122211211121122211111111111111111", "positions_angstrom": [[8.826, 5.531, 10.723], [1.604, 3.578, 8.425], [8.841, 1.688, 9.434], [1.397, 2.503, 10.758], [7.617, 5.445, 11.839], [7.958, 9.616, 9.558], [5.525, 1.244, 14.058], [7.354, 2.519, 11.669], [5.325, 9.632, 10.433], [5.848, 6.997, 8.788], [1.526, 3.075, 6.892], [8.261, 9.441, 5.161], [8.679, 2.512, 10.816], [1.726, 1.472, 6.827], [5.751, 6.587, 13.443], [0.455, 7.618, 11.278], [8.939, 3.014, 5.807], [4.393, 4.19, 6.834], [9.164, 0.213, 7.284], [5.529, 4.785, 5.776], [2.767, 9.901, 9.961], [5.599, 0.946, 5.99], [9.341, 0.075, 5.666], [4.18, 6.117, 10.701], [7.541, 5.536, 7.345], [2.897, 3.779, 6.229], [2.691, 10.456, 15.071], [0.413, 10.182, 5.405], [8.28, 0.438, 8.605], [1.97, 7.317, 11.873], [4.138, 5.215, 8.067], [7.196, 8.347, 5.793], [1.865, 5.037, 10.522], [6.7, 7.741, 11.19], [0.41, 0.192, 9.901], [8.8, 9.027, 12.979], [1.324, 9.517, 9.268], [4.631, 7.332, 16.474], [1.435, 9.415, 7.645], [3.192, 10.084, 5.756], [8.231, 4.339, 5.104], [9.768, 1.723, 11.812], [5.116, 2.912, 7.53], [6.744, 0.899, 8.319], [8.404, 6.511, 9.492], [7.1, 5.345, 5.786], [7.702, 2.66, 6.831], [7.386, 6.855, 8.289], [3.602, 7.83, 8.91], [7.171, 6.848, 5.106], [2.267, 3.558, 9.907], [4.389, 6.422, 9.108], [0.686, 1.162, 11.188], [9.175, 4.011, 10.371], [4.132, 9.327, 9.325], [6.984, 6.805, 12.493], [6.917, 9.279, 10.756], [1.708, 10.411, 6.388], [7.702, 8.119, 7.323], [9.097, 1.572, 5.015], [5.598, 8.638, 16.512], [9.097, 9.913, 14.23], [4.488, 10.1, 7.985], [6.295, 1.896, 7.128], [0.695, 8.111, 9.756], [1.511, 0.429, 12.367], [5.653, 8.899, 5.811], [4.717, 10.113, 6.376], [10.487, 3.394, 6.318], [3.79, 3.235, 10.119], [2.77, 5.869, 11.566], [3.111, 5.241, 12.974], [4.064, 6.943, 23.844], [8.894, 3.504, 16.34], [4.468, 6.892, 18.578], [5.503, 10.446, 22.317], [4.591, 3.535, 18.258], [2.996, 3.249, 19.529], [0.972, 9.391, 17.821], [6.996, 1.615, 19.744], [1.769, 8.82, 19.654], [0.487, 1.822, 18.019], [3.365, 5.251, 18.043], [5.947, 8.72, 18.164], [1.622, 6.945, 23.793], [0.252, 3.445, 22.312], [9.315, 10.444, 23.844], [4.388, 1.696, 22.026], [5.979, 6.904, 20.12], [1.456, 10.954, 16.751], [8.045, 10.567, 19.184], [9.637, 8.695, 22.029], [4.242, 1.481, 15.44], [4.389, 8.694, 22.03], [3.067, 6.809, 20.015], [9.638, 5.196, 22.028], [1.599, 1.692, 19.751], [1.622, 3.445, 23.785], [6.898, 8.476, 15.659], [8.168, 5.193, 23.421], [5.506, 3.444, 22.322], [7.123, 5.028, 19.719], [9.315, 6.944, 23.844], [7.208, 8.828, 19.782], [2.973, 10.65, 19.889], [4.388, 5.193, 22.03], [1.664, 1.692, 21.83], [5.909, 5.16, 18.15], [0.254, 6.945, 22.318], [1.622, 10.448, 23.79], [2.916, 5.192, 23.418], [6.873, 3.447, 23.8], [6.916, 5.19, 21.837], [7.607, 9.861, 12.12], [1.912, 5.116, 19.606], [9.735, 3.547, 18.042], [6.916, 1.7, 21.837], [4.584, 3.314, 16.28], [6.915, 8.694, 21.836], [4.063, 10.444, 23.841], [2.916, 1.693, 23.416], [8.71, 5.34, 18.602], [5.502, 6.943, 22.32], [5.755, 3.491, 20.166], [2.917, 8.693, 23.419], [6.873, 10.448, 23.79], [5.671, 10.418, 20.229], [1.666, 5.196, 21.831], [0.515, 10.434, 20.261], [8.168, 8.694, 23.42], [9.316, 3.443, 23.841], [9.637, 1.694, 22.026], [8.211, 3.118, 19.39], [0.567, 6.98, 19.868], [4.064, 3.442, 23.844], [0.501, 3.471, 20.197], [3.431, 8.678, 18.442], [4.431, 10.454, 18.544], [6.873, 6.946, 23.792], [-0.796, 7.132, 16.584], [8.648, 7.874, 19.102], [1.666, 8.694, 21.835], [0.253, 10.445, 22.316], [8.169, 1.694, 23.42], [0.706, 5.003, 17.969], [8.217, 1.759, 14.118], [-0.562, 6.723, 18.319], [1.598, 1.133, 14.01], [10.099, 6.26, 11.393], [3.126, 1.274, 17.515], [7.655, 5.904, 15.777], [5.648, 1.684, 18.256], [4.907, 10.118, 16.406], [4.272, 8.828, 13.342], [0.284, 1.183, 15.313], [8.22, 7.527, 13.303], [2.582, 4.946, 15.423], [8.974, 9.505, 16.746], [2.794, 2.496, 14.386], [10.144, 8.766, 12.078], [4.996, 3.338, 12.202]]}, "run_times": ["melt and quench of 2 cells with the learned potential PET-MAD, 64 runs (161 atoms): 2,061 to 5,702 s each on 4 vCPUs (AMD EPYC, Intel Xeon).", "r²SCAN relaxation, 128 runs (161 atoms): 118 to 1,322 s each on 16 vCPUs (AMD EPYC, Intel Xeon).", "HSE06 single point, 4 runs (161 atoms): 533 to 965 s each on 16 vCPUs (AMD EPYC, Intel Xeon)."]}